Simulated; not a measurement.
{"material": "amorphous As₄₉Te₅₁", "nominal_atomic_percent": {"As": 49.0, "Te": 51.0}, "how_its_cells_were_made": "A learned potential (a NEP) cooled 6 melts of about 100 atoms (starting temperature 1200 K) at 0.7 K/ps, under 0.3 GPa, and another, PET-MAD, annealed them. VASP, in r²SCAN+rVV10 without spin, then relaxed each glass's atoms and volume at 0 K. The melts were cooled under a load, which was chosen to bring six trial glasses near their measured densities. So fast a quench leaves more disorder than a real glass has, and the composition may really crystallise or unmix.", "cell": "Number 5 of 6. One cell's values scatter about the glass's.", "atoms_in_the_cell": {"As": 48, "Te": 50}, "structure": {"method": "A learned potential's quench, last relaxed in r²SCAN+rVV10 by our DFT code.", "cubic_cell_side_angstrom": 14.507, "positions_angstrom": {"As": [[9.77, 6.62, 0.97], [2.85, 0.84, 1.52], [7.54, 10.44, 8.53], [5.86, 1.77, 7.01], [1.41, 0.74, 13.32], [6.51, 2.36, 9.34], [8.21, 14.31, 7.38], [6.88, 9.23, 10.57], [2.97, 0.14, 5.45], [11.11, 5.88, 6.1], [14.23, 3.94, 8.99], [4.11, 7.46, 4.2], [14.25, 12.71, 5.59], [6.24, 13.54, 10.44], [9.57, 2.94, 14.06], [14.23, 2.99, 14.09], [3.49, 11.19, 9.66], [1.41, 9.4, 6.93], [12.4, 4.63, 0.12], [3.32, 8.98, 8.45], [1.87, 8.02, 10.28], [14.49, 7.52, 0.13], [10.11, 8.67, 12.52], [13.67, 5.86, 1.84], [8.67, 7.04, 11.32], [10.62, 13.3, 5.12], [9.61, 1.55, 6.31], [10.61, 0.84, 13.19], [11.7, 7.27, 2.51], [2.13, 7.45, 2.67], [1.13, 10.32, 10.58], [1.3, 5.56, 7.96], [8.16, 0.52, 9.74], [7.06, 13.13, 1.86], [11.4, 9.48, 10.48], [10.59, 0.28, 2.48], [4.23, 2.36, 0.06], [5.68, 7.77, 2.25], [0.1, 11.02, 8.37], [8.59, 5.37, 2.84], [10.65, 2.5, 8.38], [8.32, 10.42, 12.28], [2.96, 2.46, 12.43], [6.21, 9.43, 6.7], [1.1, 14.0, 3.91], [10.01, 12.52, 7.45], [12.62, 0.02, 6.0], [1.96, 2.37, 6.02]], "Te": [[4.7, 9.84, 11.83], [5.61, 6.05, 9.7], [1.45, 4.59, 12.9], [14.19, 0.1, 11.45], [0.72, 1.6, 8.26], [12.32, 2.17, 11.64], [12.78, 9.24, 1.1], [4.48, 4.83, 3.99], [14.07, 1.68, 3.84], [8.8, 4.34, 8.72], [10.2, 4.87, 11.16], [7.2, 6.81, 13.51], [4.31, 0.71, 9.77], [7.38, 2.77, 12.57], [14.21, 7.45, 8.87], [3.59, 8.26, 0.64], [8.23, 7.69, 4.09], [12.05, 13.94, 8.49], [9.6, 12.57, 1.47], [5.83, 5.12, 1.52], [0.96, 9.78, 3.3], [8.02, 10.88, 5.19], [1.79, 11.61, 14.46], [9.16, 9.12, 1.63], [13.92, 10.38, 12.48], [6.5, 13.11, 4.47], [12.94, 6.43, 12.76], [6.1, 10.75, 1.25], [1.2, 3.11, 1.92], [3.98, 3.63, 7.25], [11.26, 9.66, 6.53], [0.77, 5.47, 5.39], [12.36, 11.57, 4.06], [5.99, 0.65, 13.63], [10.15, 11.77, 10.96], [1.88, 12.94, 8.21], [11.01, 4.37, 3.97], [5.64, 12.32, 8.18], [7.68, 3.26, 5.69], [2.79, 10.8, 5.16], [2.79, 13.17, 12.4], [12.59, 3.77, 6.88], [4.69, 6.55, 12.15], [8.7, 2.02, 1.84], [9.88, 8.31, 8.61], [6.98, 6.95, 6.68], [3.8, 12.45, 1.74], [12.38, 0.57, 0.6], [13.11, 7.53, 5.6], [4.51, 1.34, 3.56]]}}, "density": {"method": "The volume that VASP's r²SCAN+rVV10 gave after the learned potential's quench.", "known_error": "It was about 4% under the measured density in 32 chalcogenide glasses and films.", "g_per_cm3": 5.43}, "thermal_conductivity": {"method": "Calculated by the harmonic theory of Allen and Feldman, in r²SCAN+rVV10 without spin, by our plane-wave PAW DFT code. That relaxed the cell's atoms again at its volume, to 0.003 eV/Å, and found its force constants by perturbation theory, at 300 eV and Γ. They were interpolated to 4×4×4 wavevectors. The long-ranged forces of the Born charges are left out in this cell, where the filled and empty levels at that k-point, which may be a defect's, lie within 0.5 eV, and the levels there are smeared by 0.05 eV. A mode's diffusivity sums its couplings to the others by the heat flux, and we gave that sum's delta function a Gaussian's standard deviation of 0.32 meV, which is four spacings of the lower half of the modes. The modes have Bose–Einstein statistics, and the structure is frozen at every temperature. Anharmonicity, the long free paths of sound waves, any electrons' heat and a film's interfaces are left out.", "known_error": "It usually reads low, and it failed its check on changes. For about 35 chalcogenide glasses and films at room temperature, it gave a median of about 0.75 of the measured value, and 0.6 to 1.15 for eight in ten. Most bulk selenides read about 0.7, as did Ge₂Sb₂Te₅, the best-measured film, while one laboratory's films and two Te-rich glasses mostly read high. It followed the changes among bulk Ge–Ga–Se glasses, but among like tellurides it did worse than assuming none. Other temperatures are unchecked, and many such glasses soften or crystallise below 600 K.", "cautions": ["Some of these results are doubtful; see the notes after them."], "at_300_k_w_per_m_k": 0.141, "along_x_y_and_z_at_300_k_w_per_m_k": [0.157, 0.137, 0.128], "by_temperature_w_per_m_k": {"100 K": 0.132, "150 K": 0.137, "200 K": 0.139, "250 K": 0.14, "300 K": 0.141, "400 K": 0.141, "500 K": 0.142, "600 K": 0.142}, "notes_on_the_results": {"cautions": ["In this cell, some interpolated modes away from Γ are imaginary, and are left out."]}}, "run_times": ["r²SCAN+rVV10 relaxation, perturbation theory and Allen–Feldman sums in our DFT code (98 atoms): 885 s on 16 vCPUs (AMD EPYC)."]}